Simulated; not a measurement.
{"formula": "Ca9CdO10", "space_group": "C2/m", "property": "point defect", "of": {"defect": "interstitial Ca"}, "method": {"name": "r²SCAN supercell at one k-point, searched from several starting structures in PBEsol, corrected for its size, and set against HSE06's band edges", "program": "VASP 6.6.1, with our DFT code for the band edges and the permittivity, and pydefect 0.10.1 for the correction"}, "notes": ["Charges from +2 to 0 were calculated, in a supercell of 60 atoms whose images lie 9.6 Å apart. There, at one mean-value k-point, away from Γ, VASP relaxed seven defect structures with PBEsol, and then, with r²SCAN, the best at each charge that the defect held. A relaxation stops, often at its first step in the second functional, once it is predicted to gain under 4 meV more in the first or 8 meV in the second, and that gain is counted. One that runs out of steps may have up to 50 meV left. The size correction (after Kumagai and Oba) uses a static permittivity of 14.3.", "O₂ is taken as no richer than at 1000 K and 1 bar, and all else is at 0 K.", "Only its likeliest places were calculated, so a lower one may have been missed. Only the nearest neighbours are listed, so longer bonds may be left out. HSE06 often makes so wide a gap too narrow, by a few tenths of an eV or, in the widest, by over 2 eV, so levels may lie further from one edge or both than is given, and one just inside the true gap may be missed. The edges' error also passes into the formation energies of charged states, and of those with a shallow or localised carrier.", "The remaining notes are on the crystal's structure and ground state.", "The gap in r²SCAN is typically 20 to 30% too narrow, by our tests."], "caution": "Some of these results are doubtful; see the notes after them.", "structure": {"cell": {"a": 5.859, "b": 16.909, "c": 5.859, "beta": 109.48}, "sites": [["Ca", "2a", 0, 0, 0], ["Ca", "4g", 0, 0.2006, 0], ["Ca", "4g", 0, 0.4008, 0], ["Ca", "4h", 0, 0.0994, 0.5], ["Ca", "4h", 0, 0.301, 0.5], ["Cd", "2d", 0, 0.5, 0.5], ["O", "4i", 0.2477, 0, 0.7522], ["O", "8j", 0.2481, 0.1006, 0.248], ["O", "8j", 0.2501, 0.1998, 0.75]], "relaxed_in": "r²SCAN", "starting_structure": "a guess, made by putting other elements into another crystal's structure, and relaxing or resizing it with learned potentials"}, "values": {"host_band_gap_eV": 5.09, "stable_charges": null, "transition_levels": [{"charges": "+2/+1", "above_valence_band_eV": null, "below_conduction_band_eV": null}, {"charges": "+1/0", "above_valence_band_eV": null, "below_conduction_band_eV": null}], "formation_energy_with_fermi_level_at_valence_band_top_eV": {"+2": 2.22, "+1": null, "0": 10.69}, "formation_energy_with_fermi_level_in_mid_gap_eV": 7.31, "growth_for_these_energies": {"favours_the_defect": "most", "chemical_potentials_from_elements_at_0_K_eV": {"Ca": -3.82}, "in_equilibrium_with": ["elemental Cd", "solid Ca₁₀CdO₁₁ (structure by analogy)", "solid Ca₅CdO₆ from OQMD"]}, "opposite_growth": {"chemical_potentials_from_elements_at_0_K_eV": {"Ca": -5.34}, "in_equilibrium_with": ["O₂ gas at 1000 K and 1 bar", "solid Ca₁₀CdO₁₁ (structure by analogy)", "solid Ca₅CdO₆ from OQMD"], "adds_to_formation_energy_eV": 1.52}, "unpaired_electrons": {"+2": 0, "+1": 1, "0": 0}}, "ground_state": {"method": "r²SCAN", "program": "our DFT code", "energy_above_hull_meV_per_atom": 0, "magnetic_order": "none"}, "notes_on_the_results": {"notes": ["Aligned by the mean electrostatic potential, HSE06's valence-band top lies 0.70 eV below r²SCAN's, and its conduction-band bottom 0.22 eV above r²SCAN's, whose gap is 4.17 eV with the supercell's settings. Unless it is said below, a deep level stays put while those edges move, so its depth changes by that edge's shift.", "The charges' crossing (+2/0) lies 4.24 eV above the valence-band top.", "At a charge of +2, it has 4 O at 2.12 Å and 4 Ca at 2.53 Å. At a charge of 0, it has 4 O at 2.06 to 2.19 Å, and one O atom has moved 0.8 Å off its site. At a charge of +1 the defect has the localised electron. 40% of its orbital is on one Cd, with 43% in all on five O nearby. The Cd's 6 bonds to O, of 2.38 to 2.43 Å, lengthen by between 0.07 and 0.28 Å.", "From its element at 0 K, whatever else that would form, it costs 3.82 eV less.", "The following capture's numbers are only for information, and aren't settled, since the energy of one of its two charges isn't. At a charge of +1 the defect can capture a hole from the valence-band top, which frees 3.86 eV. The atoms then move, by 2.4 amu^½ Å in mass-weighted distance, and give 1.36 eV to phonons, so the emission peaks at 2.50 eV. Of that relaxation, 0.42 eV is the correction for the cell's size, mostly for the ions' polarisation beyond it. The motion and its forces are only those within the cell. By the forces that set off that motion, the phonons' mean energy is 50 meV, and so the Huang–Rhys factor is 27. That makes the band 0.61 eV wide at half its height in the cold, and 0.71 eV at 300 K. The two states' parabolas cross 1.2 eV up, which is the classical barrier to capture without light. Any error in HSE06's gap passes into these energies.", "No run was made at a negative charge, since the search stops where PBEsol shows no level of the defect's own for more electrons, so such a state isn't ruled out.", "At a charge of +1 the electron is loosely trapped. In our tests such ones came out up to 1.1 eV deeper than in HSE06, so that charge's energy and levels aren't settled.", "These numbers aren't settled, and are only for information. The charges that came out stable are +2, +1 and 0. With the Fermi level at the valence-band top, the formation energy came out at 6.09 eV at a charge of +1. A localised carrier's energy is from an orbital of the distorted cell without it, and moves with its band edge from r²SCAN to HSE06. Counted from the valence-band top, the runs put the level (+2/+1) at 3.87 eV and the level (+1/0) at 4.61 eV."], "on_the_method": {"known_error": "This sort of defect wasn't checked systematically, but donors' levels deeper than 0.1 eV were 0.4 eV from measured ones on average, and anion vacancies' 0.6 eV; formation energies were 0.5 eV off for Schottky and Frenkel pairs, nearly all in halides, and a like calculation of neutral oxygen vacancies was 0.8 eV off."}}, "run_times": {"this_property": ["Our DFT code, r²SCAN single point (20 atoms, 40 k-points): 22 s on 4 vCPUs (Intel Xeon).", "Our DFT code, HSE06 single point with band energies (20 atoms, 24 k-points, bands at 4 k-points): 3.2 min on 16 vCPUs (Intel Xeon).", "Our DFT code, r²SCAN single point with band energies (20 atoms, 75 k-points, bands at 4 k-points): 43 s on 4 vCPUs (Intel Xeon).", "Our DFT code, r²SCAN DFPT Γ-point phonons, permittivity and Born charges with their ground state (20 atoms, 40 k-points, further k-points of its own for the field's response): 29 s on 16 vCPUs (AMD EPYC).", "pydefect, finite-size charge corrections, 11 runs: 3 to 5 s each on 4 vCPUs (AMD EPYC), summing to 41 s.", "Its runs, timed or not, include those on the perfect crystal, and any on an element, but not those behind its hull of competing phases."]}}